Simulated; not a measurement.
{"formula": "La3Mn2Sb3O14", "space_group": "R-3m", "property": "surface energy and band edges", "of": {"face": "(2 1 -3 1)", "terminations": ["half a plane of O, with O at 0.17 Å, La2MnSbO4 at 0.45 Å, O at 0.73 Å, 2 O at 0.93 Å and O at 1.17 Å beneath it as cut", "half a plane of O, with O at 0.21 Å, O at 0.49 Å, LaMnSb2 at 0.71 Å, O at 0.93 Å, O at 1.22 Å, 2 O at 1.45 Å and O at 1.66 Å beneath it as cut"]}, "method": {"name": "r²SCAN+U (U = 1.7 eV on Mn) on a slab", "program": "dft"}, "notes": ["The cut leaves half of one plane on each side, and a face that ends in a whole plane can have very different values.", "The cut breaks 7.5 La–O (2.38 to 2.55 Å), 5.0 Sb–O (2.02 Å) and 2.5 Mn–O (2.19 Å) bonds per nm², besides 2.5 Mn–O (2.67 Å) contacts, for the two new faces together.", "The slab's two sides differ, so its energy and stress are their means, and any pair of numbers is in the order of the terminations.", "With a U, the d or f electrons at a face may have several states, and no other was sought.", "The slab is bare and stoichiometric. A learned potential (PET-OMat) chose its cut.", "The values leave out spin–orbit coupling.", "The remaining notes are on the crystal's structure and ground state.", "In our tests on oxides of divalent Mn or Ni, the gap in r²SCAN with a U was mostly too narrow, by up to 1.8 eV.", "r²SCAN+U can choose the wrong magnetic order, or give one to a crystal that really has none."], "caution": "Some of these results are doubtful; see the notes after them.", "values": {"mean_surface_energy_J_per_m2": null, "ionisation_energy_eV": null, "electron_affinity_eV": null}, "structure": {"cell": {"a": 7.566, "c": 17.813}, "sites": [["La", "9d", 0.5, 0, 0.5], ["Mn", "3a", 0, 0, 0], ["Mn", "3b", 0, 0, 0.5], ["Sb", "9e", 0.5, 0, 0], ["O", "6c", 0, 0, 0.1131], ["O", "18h", 0.1312, 0.8688, 0.6852], ["O", "18h", 0.1472, 0.8528, 0.4415]], "relaxed_in": "r²SCAN+U (U = 1.7 eV on Mn)", "starting_structure": "a calculated one from the Materials Project", "slab": {"atoms": 176, "thickness_A": 19.6, "surface_cell": {"a": 7.37, "b": 16.57, "gamma": 79.2}}}, "ground_state": {"method": "r²SCAN+U", "program": "dft", "energy_above_hull_meV_per_atom": 0, "magnetic_order": "ferrimagnetic", "kind_of_order_is_decided_in_this_method": false}, "notes_on_the_results": {"notes": ["As cut, the slab has an electric field inside, from a polar cut or from charge that passes between its sides, and it wasn't relaxed. Another termination of this face needn't have one. Such a field tilts a slab's levels, and makes its energy depend on its thickness. So its figures are unreliable, and none is given as a value.", "The remaining notes are on the crystal's structure and ground state.", "The magnetic order is undecided, since the lowest states are too close to rank with confidence."], "on_the_method": {"known_error": "None applies, since it gives no value."}}, "run_times": {"this_property": ["The learned potential PET-OMat, first guess at the structure, which DFT may not use (22 atoms): 9 s on 4 vCPUs (Intel Xeon).", "The learned potential PET-OMat, screening and relaxations of candidate slabs, 6 runs: from 91 s (at most 96 atoms, 1 face) to 9.7 min (at most 96 atoms, 8 faces) on 16 vCPUs (AMD EPYC), summing to 30 min.", "r²SCAN+U single point, 24 runs (spin-polarised): from 16 s (22 atoms, 42 k-points) to 18 min (110 atoms, 48 k-points, cell with vacuum) on 16 vCPUs (AMD EPYC), summing to 84 min.", "r²SCAN+U single point, 3 runs (spin-polarised, cell with vacuum): from 18 min (132 atoms, 40 k-points) to 26 min (176 atoms, 32 k-points) on 32 vCPUs (AMD EPYC), summing to 68 min.", "r²SCAN+U single point, 3 runs (22 atoms, spin-polarised): from 27 s (45 k-points) to 45 s (60 k-points) on 4 vCPUs (AMD EPYC), summing to 1.8 min.", "r²SCAN+U single point (44 atoms, 440 k-points, spin-polarised): 11 s on one H100 GPU.", "r²SCAN+U single point (22 atoms, 120 k-points, spin-polarised): 2.5 min on 4 vCPUs (Intel Xeon Platinum 8375C).", "r²SCAN+U single point (22 atoms, 864 k-points, spin-polarised): 3.3 min on 16 vCPUs (AMD EPYC).", "r²SCAN+U relaxation in a fixed cell, 6 runs (spin-polarised, cell with vacuum): from 58 s (66 atoms, 6 k-points, 7 steps) to 7.0 min (110 atoms, 9 k-points, 9 steps) on 16 vCPUs (AMD EPYC), summing to 21 min.", "r²SCAN+U single point with band energies, 3 runs (110 atoms, spin-polarised, cell with vacuum): from 6.2 min (6 k-points, bands at 17 k-points) to 8.1 min (12 k-points, bands at 17 k-points) on 16 vCPUs (AMD EPYC), summing to 22 min.", "r²SCAN+U single point with band energies (22 atoms, 3×3×3 k-mesh, bands at 1 k-point, spin-polarised): 15 s on 4 vCPUs (AMD EPYC).", "HSE06 single point (22 atoms, 3×3×3 k-mesh, spin-polarised): 23 s on 16 vCPUs (AMD EPYC).", "HSE06 single point, 3 runs (66 atoms, spin-polarised, cell with vacuum): from 4.1 min (4 k-points) to 7.4 min (6 k-points) on 16 vCPUs (AMD EPYC), summing to 18 min.", "Together these used 84 vCPU-hours and 11 s of an H100.", "These runs were for 8 cuts of its faces together."]}}